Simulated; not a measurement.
{"formula": "MgScCrS4", "space_group": "Imma", "property": "relaxed structure and formation energy", "method": {"name": "r²SCAN", "program": "dft", "known_error": "On compounds other than oxides and halides in our tests, it missed measured formation enthalpies by 0.06 eV per atom and volumes by 1.6% on average. Its competing phases and elements may have used any of our builds. Put on one zero, their energies agreed within 0.13 meV per atom in nine of ten, but about one magnetic run in fifty ended in another state."}, "notes": ["A learned potential took the relaxation's first steps, and DFT finished it. No distortion of lower symmetry was looked for, except any that an order of spins or orbitals brings, so the crystal may be unstable against one.", "The hull is built from a list of measured and predicted phases of these elements, in the same method. Most of those were relaxed by a learned potential and then loosely by DFT, which in a few left the potential's cell as it was.", "In our tests the cohesive energies of 22 transition metals missed by 0.4 eV per atom on average, and a compound carries its elements' errors in proportion.", "A label such as S1 counts that element's sites, in the structure's order.", "Our list of phases has no other structure of this formula, so none was compared.", "The relaxed crystal is itself among the listed phases, one from the Materials Project.", "Its gap is called direct or indirect in the zone of the magnetic cell, which is twice as large as the crystal's primitive cell and folds its bands.", "r²SCAN can choose the wrong magnetic order, or give one to a crystal that really has none."], "caution": "Some of these results are doubtful; see the notes after them.", "values": {"formation_energy_eV_per_atom": -1.628, "energy_above_hull_meV_per_atom": 27, "cohesive_energy_eV_per_atom": 4.63, "band_gap_eV": 1.74, "gap_is_direct": false, "least_direct_gap_eV": 1.99, "density_g_per_cm3": 2.93, "volume_Å3_per_atom": 20.23, "magnetic_order": "antiferromagnetic", "kind_of_order_is_decided_in_this_method": true, "net_moment_μB_per_formula_unit": 0.0, "dimensions_of_bonding": 3, "is_polar": false, "nearest_neighbours_Å": {"Mg–S": 2.41, "Cr–S": 2.44, "Sc–S": 2.55}, "neighbours": {"Mg": "4 S (2 at 2.41 and 2 at 2.46 Å) [MgS₄ tetrahedron, angles 106 to 114°]", "Sc": "6 S (4 at 2.55 and 2 at 2.58 Å) [ScS₆ octahedron, angles 83 to 97°]", "Cr": "6 S (2 at 2.44 and 4 at 2.46 Å) [CrS₆ octahedron, angles 83 to 97°]", "S1": "2 Cr at 2.46 Å, 1 Mg at 2.46 Å and 1 Sc at 2.58 Å", "S2": "1 Mg at 2.41 Å, 1 Cr at 2.44 Å and 2 Sc at 2.55 Å"}, "shortest_distances_of_other_pairs_Å": {"Cr–Cr": 3.67, "Sc–Cr": 3.69, "Sc–Sc": 3.7}, "lowest_mixture_of_other_formulas": [{"formula": "MgCr2S4", "space_group": "Fd-3m", "share_of_atoms": 0.5, "formation_energy_eV_per_atom": -1.248, "structure_is_from": "the Materials Project"}, {"formula": "MgSc2S4", "space_group": "Fd-3m", "share_of_atoms": 0.5, "formation_energy_eV_per_atom": -2.062, "structure_is_from": "the Materials Project"}], "energy_above_that_mixture_meV_per_atom": 27}, "structure": {"cell": {"a": 7.35, "b": 7.394, "c": 10.421}, "sites": [["Mg", "4e", 0, 0.25, 0.6237], ["Sc", "4a", 0, 0, 0], ["Cr", "4c", 0.25, 0.25, 0.25], ["S", "8h", 0, 0.0287, 0.247], ["S", "8i", 0.2386, 0.25, 0.0162]], "relaxed_in": "r²SCAN", "before_relaxation": {"source": "a calculated one from the Materials Project", "space_group": "Imma", "cell": {"a": 7.393, "b": 7.411, "c": 10.466}, "sites": [["Mg", "4e", 0, 0.25, 0.6242], ["Sc", "4a", 0, 0, 0], ["Cr", "4c", 0.25, 0.25, 0.25], ["S", "8h", 0, 0.0306, 0.2469], ["S", "8i", 0.2388, 0.25, 0.0168]]}}, "notes_on_the_results": {"notes": ["Through its 4 S, Mg shares corners with 6 Sc and 6 Cr. Through its 6 S, Sc shares edges with 2 Sc and 4 Cr, and corners with 6 Mg. Through its 6 S, Cr shares edges with 4 Sc and 2 Cr, and corners with 6 Mg.", "The formation energy is relative to hcp Mg, hcp Sc (ferromagnetic in r²SCAN, unlike the real metal; the moments lower that metal by about 40 meV per Sc atom), antiferromagnetic bcc Cr and orthorhombic S₈.", "Without a U, the gap in r²SCAN of a compound with moments on an open d shell can be several times too narrow."]}, "run_times": {"relaxation_and_ground_state": ["The learned potential PET-OMat, first guess at the structure, which DFT may not use (14 atoms): 9 s on 4 vCPUs (AMD EPYC).", "r²SCAN single point, 9 runs: from 7 s (14 atoms, 3×3×3 k-mesh, light settings) to 27 s (28 atoms, 24 k-points, spin-polarised, light settings) on 4 vCPUs (AMD EPYC), summing to 2.2 min.", "r²SCAN single point, 7 runs (spin-polarised): from 9 s (28 atoms, 24 k-points, light settings) to 22 s (28 atoms, 32 k-points, light settings) on 16 vCPUs (AMD EPYC), summing to 97 s.", "r²SCAN relaxation (14 atoms, 45 k-points, spin-polarised, 6 steps): 13 s on 16 vCPUs (AMD EPYC).", "r²SCAN single point with band energies, 3 runs (28 atoms, 64 k-points, spin-polarised): from 26 s (bands at 7 k-points) to 46 s (bands at 42 k-points) on 16 vCPUs (AMD EPYC), summing to 1.7 min.", "Together these used 66 vCPU-minutes."]}}